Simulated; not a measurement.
{"material": "amorphous MgSiO₃ on Ge₇Sn", "family": "amorphous insulators on silicon, germanium and other cubic channels", "design": {"channel": "Ge7Sn", "host": "Mg", "guest": "Si", "share": 0.5, "nitrogen": 0}, "what": "one cell of amorphous MgSiO₃", "formula": "Mg24O72Si24", "method": "Quenched from the melt with the learned potential PET-MAD, which also gave the vibrations, and relaxed with its cell in r²SCAN (our DFT code). The gap with vibrations is from one snapshot, so its difference from the gap at rest is noisy. A gap is at Γ. It passes over one filled level for every 20 anions, and up to as many empty ones that are spread over fewer than ten atoms. The optical permittivity is from r²SCAN in VASP.", "check_against_measurements": {"summary": "This method failed its check, against internal photoemission from one group on 12 channels and photoemission from seven groups on silicon. Between channels, a change in the insulator's conduction edge over the channel's valence edge was 0.68 eV off (root mean square), where 0.5 was allowed and predicting no change gives 0.70. A change of insulator was 0.69 eV off for electrons, against 0.64, and 0.87 for holes, against 0.92. Without silica, both were about twice as far off as predicting no change. Against internal photoemission, the conduction edges of insulators other than silica lay 0.5 eV too low on silicon, on average, and 0.5 eV too high on germanium. Barriers for holes were 0.7 eV too high on average, and Al₂O₃'s and HfO₂'s on silicon 0.9 to 2.3 eV too high. Nine of the alloy channels weren't compared, SiGe among them. The channel's gap, which the barrier for electrons subtracts, is unchecked, as are the density, the permittivity and the bonds.", "properties": {}}, "caveats": ["By our own rule, a cell is partly crystallised if its cations' strongest Bragg peak is over half a perfect crystal's. Glassy ones have 0.15 to 0.4 of it, and some lie between.", "The hybrid's gaps of these glasses can miss those of real films by about 2 eV either way. Silica's is 9.9 eV against a measured 8.9 (Afanas'ev and Stesmans, 2000)."], "quench_ps": 14.4, "partly_crystallised": false, "density_g_cm3": 2.647, "optical_permittivity_zz": 2.421, "gap_ev": {"r2scan": 4.739, "hse06": 5.852, "dielectric_dependent_pbe0": 8.247, "dielectric_dependent_pbe0_with_vibrations": 7.995}, "cations": {"Mg": {"anions_around": 4.625, "median_bond_angstrom": 2.018}, "Si": {"anions_around": 4.0, "median_bond_angstrom": 1.628}}, "largest_force_left_ev_angstrom": 0.019, "structure_from_learned_potential": {"lattice_angstrom": [[11.466, 0.0, 0.0], [0.0, 11.466, 0.0], [0.0, 0.0, 11.466]], "sites_fractional": [["O", 0.5264, 0.0124, 0.5556], ["Mg", 0.0626, 0.7851, 0.6569], ["O", 0.4862, 0.0022, 0.9637], ["O", 0.9605, 0.5066, 0.9551], ["Mg", 0.0434, 0.6841, 0.3364], ["O", 0.3503, 0.3113, 0.9248], ["Mg", 0.6895, 0.4648, 0.0623], ["Si", 0.4028, 0.5225, 0.395], ["O", 0.4452, 0.2274, 0.4958], ["Mg", 0.1675, 0.1059, 0.6815], ["O", 0.7457, 0.8702, 0.2825], ["O", 0.1207, 0.946, 0.5941], ["O", 0.3057, 0.8482, 0.4786], ["Si", 0.2287, 0.6551, 0.1381], ["O", 0.5591, 0.7913, 0.3968], ["O", 0.341, 0.4218, 0.6731], ["O", 0.9037, 0.726, 0.9272], ["O", 0.6587, 0.1095, 0.0951], ["Si", 0.1801, 0.8237, 0.9376], ["Si", 0.5981, 0.7863, 0.7261], ["O", 0.1546, 0.3753, 0.7975], ["O", 0.0062, 0.1522, 0.6867], ["O", 0.9575, 0.8301, 0.3077], ["O", 0.4939, 0.8711, 0.7786], ["O", 0.0758, 0.0699, 0.185], ["Mg", 0.6147, 0.6291, 0.4605], ["Si", 0.6034, 0.8461, 0.2779], ["O", 0.1377, 0.4874, 0.5853], ["Mg", 0.6179, 0.0562, 0.7128], ["Mg", 0.0071, 0.2452, 0.5424], ["O", 0.6321, 0.3472, 0.6842], ["Si", 0.4408, 0.8702, 0.9143], ["O", 0.8085, 0.0548, 0.6902], ["Mg", 0.771, 0.3551, 0.5869], ["Si", 0.8133, 0.1586, 0.367], ["O", 0.6797, 0.1194, 0.3369], ["O", 0.017, 0.3786, 0.1978], ["Mg", 0.462, 0.4408, 0.9433], ["O", 0.8521, 0.2516, 0.8262], ["Si", 0.8567, 0.9035, 0.371], ["O", 0.7721, 0.4983, 0.7865], ["O", 0.5096, 0.5676, 0.3069], ["O", 0.0562, 0.2073, 0.389], ["Si", 0.8155, 0.918, 0.6431], ["O", 0.6292, 0.3727, 0.9229], ["Si", 0.2144, 0.2795, 0.8897], ["O", 0.6791, 0.7173, 0.8128], ["Mg", 0.8402, 0.6668, 0.7751], ["O", 0.4817, 0.5078, 0.5124], ["Mg", 0.4048, 0.1464, 0.8725], ["Si", 0.5922, 0.104, 0.2262], ["O", 0.3339, 0.4124, 0.3464], ["O", 0.3673, 0.6726, 0.1652], ["O", 0.7686, 0.6521, 0.3565], ["O", 0.2387, 0.2151, 0.2626], ["Si", 0.2179, 0.9619, 0.4961], ["Mg", 0.9608, 0.8794, 0.8869], ["O", 0.3028, 0.8918, 0.9126], ["O", 0.6999, 0.9006, 0.9968], ["O", 0.1632, 0.741, 0.2283], ["O", 0.2957, 0.6874, 0.6386], ["O", 0.9663, 0.6249, 0.6651], ["Mg", 0.8084, 0.7155, 0.2075], ["Si", 0.2528, 0.7117, 0.51], ["O", 0.8573, 0.2191, 0.2492], ["O", 0.4625, 0.1518, 0.7126], ["O", 0.8871, 0.0382, 0.3707], ["Si", 0.906, 0.6214, 0.0203], ["Si", 0.1313, 0.1315, 0.3009], ["O", 0.7625, 0.6172, 0.0558], ["Mg", 0.7386, 0.2392, 0.9587], ["Mg", 0.4217, 0.5809, 0.6689], ["Mg", 0.4755, 0.855, 0.5245], ["O", 0.5446, 0.7147, 0.6171], ["O", 0.9005, 0.8423, 0.7217], ["O", 0.5955, 0.7366, 0.1808], ["O", 0.4881, 0.7579, 0.9746], ["O", 0.949, 0.0525, 0.8903], ["O", 0.1215, 0.2727, 0.9953], ["O", 0.4948, 0.1988, 0.2237], ["Mg", 0.387, 0.2493, 0.3351], ["Si", 0.4337, 0.1144, 0.5775], ["O", 0.81, 0.3475, 0.0772], ["Mg", 0.4801, 0.3539, 0.6037], ["Si", 0.6436, 0.4389, 0.793], ["O", 0.9377, 0.3981, 0.6257], ["O", 0.5238, 0.5167, 0.7965], ["O", 0.1974, 0.5166, 0.1445], ["Si", 0.9054, 0.1288, 0.7784], ["O", 0.8275, 0.2321, 0.4851], ["O", 0.1805, 0.263, 0.5996], ["O", 0.1098, 0.813, 0.8187], ["O", 0.6785, 0.8907, 0.6697], ["O", 0.9586, 0.5409, 0.4388], ["O", 0.3114, 0.6287, 0.4115], ["O", 0.7332, 0.493, 0.4985], ["O", 0.5447, 0.9663, 0.2347], ["Mg", 0.0902, 0.8967, 0.2013], ["Mg", 0.1811, 0.3788, 0.2643], ["Mg", 0.9234, 0.4095, 0.8102], ["Si", 0.9997, 0.5196, 0.5804], ["O", 0.9563, 0.6479, 0.1494], ["O", 0.8116, 0.4418, 0.2818], ["O", 0.1805, 0.0065, 0.3671], ["O", 0.2059, 0.7006, 0.004], ["O", 0.2303, 0.1455, 0.8401], ["O", 0.6605, 0.1041, 0.8754], ["O", 0.3018, 0.0591, 0.5637], ["Mg", 0.0757, 0.0941, 0.0145], ["Mg", 0.6562, 0.7386, 0.9821], ["O", 0.8325, 0.8778, 0.5085], ["O", 0.1142, 0.721, 0.4924], ["Mg", 0.0785, 0.4328, 0.0508], ["Si", 0.2075, 0.3852, 0.6591], ["Si", 0.8814, 0.3465, 0.1999], ["Si", 0.8188, 0.5276, 0.3938], ["Si", 0.6326, 0.0195, 0.985], ["Si", 0.4971, 0.6268, 0.1755], ["O", 0.0977, 0.908, 0.0207], ["O", 0.531, 0.5285, 0.0806]]}, "structure_after_r2scan": {"lattice_angstrom": [[11.769, -0.067, -0.294], [-0.067, 11.483, -0.257], [-0.294, -0.257, 11.198]], "sites_fractional": [["O", 0.5127, 0.0112, 0.553], ["Mg", 0.0522, 0.7868, 0.6448], ["O", 0.4875, 0.999, 0.9635], ["O", 0.957, 0.5108, 0.9539], ["Mg", 0.0481, 0.6864, 0.3178], ["O", 0.3611, 0.3064, 0.9379], ["Mg", 0.6974, 0.4654, 0.072], ["Si", 0.4034, 0.5209, 0.3902], ["O", 0.4305, 0.2231, 0.5006], ["Mg", 0.1626, 0.1079, 0.6823], ["O", 0.7475, 0.8666, 0.2816], ["O", 0.1164, 0.9423, 0.5859], ["O", 0.2992, 0.8449, 0.4753], ["Si", 0.2327, 0.6594, 0.1306], ["O", 0.567, 0.7948, 0.3981], ["O", 0.3394, 0.4271, 0.6771], ["O", 0.9115, 0.7323, 0.9378], ["O", 0.6514, 0.1132, 0.1015], ["Si", 0.1889, 0.8256, 0.9277], ["Si", 0.6043, 0.7876, 0.7199], ["O", 0.1719, 0.3816, 0.8171], ["O", 0.0052, 0.1498, 0.6917], ["O", 0.959, 0.8348, 0.305], ["O", 0.5051, 0.8751, 0.7715], ["O", 0.0629, 0.0709, 0.1833], ["Mg", 0.617, 0.6286, 0.4592], ["Si", 0.6084, 0.8458, 0.2785], ["O", 0.132, 0.4902, 0.6051], ["Mg", 0.6115, 0.0516, 0.7104], ["Mg", 0.0025, 0.2487, 0.5524], ["O", 0.6294, 0.3431, 0.6775], ["Si", 0.4442, 0.867, 0.9032], ["O", 0.8074, 0.0541, 0.691], ["Mg", 0.767, 0.3606, 0.5878], ["Si", 0.8122, 0.1652, 0.3667], ["O", 0.6774, 0.1347, 0.3406], ["O", 0.0177, 0.3809, 0.199], ["Mg", 0.4696, 0.4371, 0.9377], ["O", 0.8508, 0.2492, 0.8264], ["Si", 0.861, 0.907, 0.3689], ["O", 0.7677, 0.4998, 0.783], ["O", 0.5077, 0.5716, 0.3096], ["O", 0.051, 0.1939, 0.4026], ["Si", 0.8137, 0.9176, 0.6428], ["O", 0.6339, 0.3726, 0.9202], ["Si", 0.2253, 0.2812, 0.9044], ["O", 0.6857, 0.723, 0.8101], ["Mg", 0.8421, 0.6724, 0.7767], ["O", 0.4784, 0.502, 0.5124], ["Mg", 0.4016, 0.139, 0.881], ["Si", 0.5864, 0.1038, 0.2298], ["O", 0.3397, 0.4098, 0.3281], ["O", 0.3702, 0.6687, 0.1585], ["O", 0.7725, 0.6539, 0.3619], ["O", 0.2258, 0.2131, 0.2709], ["Si", 0.2132, 0.9573, 0.4933], ["Mg", 0.9715, 0.8813, 0.889], ["O", 0.3091, 0.8864, 0.8938], ["O", 0.6927, 0.8983, 0.0073], ["O", 0.1694, 0.7477, 0.2213], ["O", 0.3036, 0.6915, 0.6386], ["O", 0.9611, 0.6324, 0.664], ["Mg", 0.8123, 0.715, 0.2131], ["Si", 0.2523, 0.7083, 0.5081], ["O", 0.8562, 0.226, 0.2514], ["O", 0.4592, 0.1486, 0.7219], ["O", 0.8778, 0.0427, 0.3672], ["Si", 0.9063, 0.625, 0.0238], ["Si", 0.1223, 0.1297, 0.306], ["O", 0.7664, 0.6202, 0.0525], ["Mg", 0.7379, 0.2371, 0.9518], ["Mg", 0.4237, 0.5837, 0.6691], ["Mg", 0.4698, 0.85, 0.5182], ["O", 0.5436, 0.7102, 0.611], ["O", 0.8951, 0.8437, 0.7264], ["O", 0.5928, 0.7341, 0.1776], ["O", 0.4867, 0.7517, 0.9581], ["O", 0.954, 0.055, 0.8941], ["O", 0.1383, 0.2777, 0.0119], ["O", 0.4809, 0.1848, 0.2255], ["Mg", 0.3788, 0.2434, 0.3342], ["Si", 0.4237, 0.1123, 0.5822], ["O", 0.8173, 0.3467, 0.0681], ["Mg", 0.4729, 0.3561, 0.6058], ["Si", 0.6438, 0.4379, 0.7907], ["O", 0.9359, 0.4012, 0.639], ["O", 0.5286, 0.515, 0.7935], ["O", 0.1934, 0.5235, 0.1381], ["Si", 0.9073, 0.128, 0.7803], ["O", 0.8321, 0.2389, 0.4903], ["O", 0.1742, 0.2661, 0.6122], ["O", 0.1078, 0.8132, 0.8102], ["O", 0.6789, 0.8876, 0.6558], ["O", 0.9531, 0.5269, 0.4456], ["O", 0.3112, 0.6237, 0.4081], ["O", 0.7299, 0.4919, 0.4925], ["O", 0.5501, 0.964, 0.237], ["Mg", 0.097, 0.9023, 0.2], ["Mg", 0.1876, 0.3776, 0.2462], ["Mg", 0.9073, 0.4093, 0.8151], ["Si", 0.997, 0.5181, 0.5899], ["O", 0.9567, 0.6428, 0.1606], ["O", 0.8094, 0.4485, 0.2697], ["O", 0.1769, 0.0005, 0.36], ["O", 0.2118, 0.7036, 0.994], ["O", 0.2292, 0.1452, 0.8496], ["O", 0.6631, 0.094, 0.8774], ["O", 0.2933, 0.0578, 0.5689], ["Mg", 0.0856, 0.0989, 0.0151], ["Mg", 0.6508, 0.7357, 0.9822], ["O", 0.8428, 0.8798, 0.5075], ["O", 0.1163, 0.711, 0.4855], ["Mg", 0.0726, 0.435, 0.0472], ["Si", 0.2077, 0.39, 0.6734], ["Si", 0.8848, 0.3484, 0.198], ["Si", 0.8177, 0.5278, 0.3951], ["Si", 0.6312, 0.017, 0.989], ["Si", 0.4974, 0.6252, 0.1747], ["O", 0.1186, 0.9146, 0.0169], ["O", 0.5381, 0.5258, 0.081]]}, "run_times": ["r²SCAN and HSE06 on the channel's crystal in our DFT code (8 atoms): 55 s on 16 vCPUs (Intel Xeon).", "melt, quench and vibrations of the glass with PET-MAD, 6 runs (120 atoms): 3,242 to 4,259 s each on 4 vCPUs (AMD EPYC).", "r²SCAN relaxation of the glass in our DFT code, 6 runs (120 atoms): 161 to 710 s each on 16 vCPUs (Intel Xeon).", "levels of the glass in our DFT code, once with HSE06 and twice with dielectric-dependent PBE0, 6 runs (120 atoms): 285 to 844 s each on 16 vCPUs (AMD EPYC, Intel Xeon).", "melt and quench of the insulator on the channel with PET-MAD, 10 runs (259 atoms): 1,016 to 1,656 s each on 16 vCPUs (AMD EPYC).", "r²SCAN relaxation of the stack in our DFT code, 10 runs (259 atoms): 258 to 448 s each on 16 vCPUs (AMD EPYC, Intel Xeon)."]}